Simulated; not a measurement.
{"formula": "Al2CrCl8", "space_group": "Pca2_1", "property": "band gap", "method": {"name": "HSE06, without phonons or spin–orbit coupling", "program": "dft", "known_error": "In our tests on 44 magnetic insulators of 3d metals, HSE06 missed the measured gap, mostly an edge of absorption, by 0.7 eV on average, and was usually too wide."}, "notes": ["Excitations within a partly filled d shell can absorb light far below this gap.", "Coordinates of k are in the reciprocal axes of the conventional cell.", "The remaining notes are on the crystal's structure and ground state.", "r²SCAN+U+rVV10 can choose the wrong magnetic order, or give one to a crystal that really has none."], "caution": "The crystal's structure or ground state is in some doubt; see the notes after the results.", "structure": {"cell": {"a": 14.808, "b": 5.983, "c": 12.67}, "sites": [["Al", "4a", 0.0099, 0.1192, 0], ["Al", "4a", 0.2388, 0.6255, 0.1822], ["Cr", "4a", 0.1257, 0.2528, 0.591], ["Cl", "4a", 0.0071, 0.4744, 0.0006], ["Cl", "4a", 0.0066, 0.0174, 0.66], ["Cl", "4a", 0.1233, 0.9892, 0.9227], ["Cl", "4a", 0.1166, 0.018, 0.436], ["Cl", "4a", 0.1253, 0.4982, 0.2602], ["Cl", "4a", 0.1346, 0.4879, 0.746], ["Cl", "4a", 0.2452, 0.4872, 0.5224], ["Cl", "4a", 0.2422, 0.9808, 0.182]], "relaxed_in": "r²SCAN+U+rVV10 (U = 1 eV on Cr)", "starting_structure": "a calculated one from the Materials Project"}, "values": {"band_gap_eV": 3.49, "gap_type": "direct", "valence_top_at": "Γ", "conduction_bottom_at": "Γ", "least_direct_gap_eV": 3.49, "sizes_of_the_largest_moments_within_atomic_spheres_μB": {"Cr": 3.48}}, "ground_state": {"method": "r²SCAN+U+rVV10", "program": "dft", "energy_above_hull_meV_per_atom": 21, "band_gap_eV": 1.76, "magnetic_order": "ferromagnetic", "kind_of_order_is_decided_in_this_method": false}, "notes_on_the_results": {"notes": ["Both edges belong to the majority spin.", "The conduction bands are as low at the zone-boundary point k = (0.5, 0, 0), to within 0.01 eV.", "The remaining notes are on the crystal's structure and ground state.", "An estimate puts this formula's other structure higher. It rests on a stored DFT result in the DFT code's r²SCAN+U, shifted by a fit to the scale of the DFT code's r²SCAN+U+rVV10. Only the shift depends on a structure that a learned potential relaxed.", "The magnetic order is undecided, since the lowest states are too close to rank with confidence."]}, "run_times": {"this_property": ["HSE06 single point with band energies (44 atoms, 4 k-points, bands at 7 k-points, spin-polarised): 95 s on 32 vCPUs (AMD EPYC)."]}}